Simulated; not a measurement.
{"molecule": "HfCl(NH2)2", "what": "The cross section and rate for the ionisation of diamidochlorohafnium by electrons, with its polarisability, in the gas", "formula": "H4ClHfN2", "ligands": {"NH2": "amido"}, "about": "Each species is calculated as one molecule in vacuum, in its lowest form found. Molecules are chosen to fill series, and some have never been made.", "series": ["The ions of MCl(NH2)2, in the gas", "The ions of Hf(NH2)2X, in the gas", "The ions of HfClX2, in the gas", "The ions of HfClₙ(NH2)2, in the gas", "The ions of HfCl₃₋ₙ(NH2)ₙ, in the gas", "The ions of HfCl(NH2)ₙ, in the gas"], "method": {"structure": "The lowest form found of the neutral, a doublet, from starts that the learned potential OrbMol-v2 proposed. It was relaxed in ωB97X-D3(BJ), in PySCF.", "cross_section": "The binary-encounter-Bethe (BEB) model of Kim and Rudd (Phys. Rev. A 50, 3954), a formula with no fitted constant, on the binding and kinetic energies of Hartree–Fock orbitals from PySCF 2.15.1. Those are in def2-TZVP. The level with the largest share (100%) of the orbital that ωB97X-D3(BJ)'s ion lacks is moved to ωB97M-V's vertical ionisation energy, as is any that lies above that, and the others keep Hartree–Fock's energies, which are often too deep. The rates depend strongly on those levels, so they're rougher than the peak. It's the total over all the ions that a collision gives, but leaves out excitation followed by autoionisation. Orbitals of like energies are listed together. Atoms beyond Ne have that basis uncontracted, and SBKJC core potentials, after Huo and Kim (Chem. Phys. Lett. 319, 576). Ionisation from those cores is left out.", "on_G₀W₀'s_levels": "The same sum, on ωB97X-D3(BJ)'s orbitals in that basis, with their binding energies from PySCF's G₀W₀ (density-fitted, by analytic continuation), and with no level moved. Each estimates a band of the photoelectron spectrum, without spin–orbit coupling, though beyond about 20 eV a real band often breaks up into satellites. Levels that DFT puts deeper than 40 eV only keep DFT's energies, and are marked so. A level's make-up is Löwdin's, in the free atoms' orbitals. Each spin has levels of its own, which only roughly stand for the ion's multiplets.", "dipole_and_polarisability": "ωB97M-V without its VV10 term, in PySCF, with all electrons in x2c-TZVPPall and diffuse functions. The polarisability is the electronic part alone, from the dipole in small static fields."}, "checks_against_measurements": ["On 1 measured peak cross section of a transition metal's compound, BEB on Hartree–Fock's levels is off by 0.30 Å² (2.0%), but that is too few to judge. BEB on G₀W₀'s levels is off by 9.7%.", "The rates, and the cross sections away from the peak, aren't checked.", "On 23 measured first photoelectron bands of transition metals' compounds (mostly closed shells), G₀W₀ is off by a mean of 0.25 eV (2.6%) and at most 0.7 eV, which passes the limit of 5% that was set beforehand. Their deeper levels aren't checked.", "On 16 measured polarisabilities (of hydrides, halides, three metallocenes and OsO4), ωB97M-V is off by a mean of 0.31 Å³ (3.6%), which passes the limit of 6% that was set beforehand, as do its trends. It had no case like this one, so this counts as unchecked."], "vertical_ionisation_energy_eV": {"ωB97M-V": 6.6, "PBE0-D3(BJ)": 6.64, "r²SCAN-D4": 6.7, "B2GP-PLYP-D3(BJ)": 6.58, "CCSD(T)": 6.61}, "Hartree–Fock_orbitals_[binding_eV,kinetic_eV,electrons]": [[7.3, 24.1, 1, "moved to the ionisation energy"], [10.8, 36.2, 2], [11.2, 38.4, 2], [12.3, 22.5, 4], [13.2, 27.4, 2], [14.5, 43.3, 2], [15.2, 38.8, 2], [17.4, 34.7, 4], [28.5, 16.2, 2], [29.9, 49.9, 4], [43.6, 44.5, 1], [44.9, 42.7, 5], [81.2, 33.1, 2], [422.6, 601.9, 4]], "BEB_cross_section_Å²": {"8 eV": 0.305, "10 eV": 0.711, "12 eV": 1.23, "15 eV": 2.85, "20 eV": 5.75, "30 eV": 9.46, "50 eV": 12.3, "70 eV": 12.9, "100 eV": 12.4, "200 eV": 9.78, "500 eV": 5.72, "1000 eV": 3.46}, "its_peak": {"eV": 70, "Å²": 12.9}, "BEB_rate_coefficient_for_Maxwellian_electrons_m³_per_s": {"kT = 2 eV": {"value": 9.2e-16, "with_the_methods'_highest_and_lowest_ionisation_energies": [8.7e-16, 9.3e-16]}, "kT = 3 eV": {"value": 4.8e-15, "with_the_methods'_highest_and_lowest_ionisation_energies": [4.6e-15, 4.8e-15]}, "kT = 5 eV": {"value": 2.3e-14, "with_the_methods'_highest_and_lowest_ionisation_energies": [2.3e-14, 2.3e-14]}, "kT = 10 eV": {"value": 1e-13, "with_the_methods'_highest_and_lowest_ionisation_energies": [1e-13, 1e-13]}}, "on_G₀W₀'s_levels": {"G₀W₀_levels_[binding_eV,kinetic_eV,electrons,make-up]": [[6.5, 24.0, 1, "63% Hf 5d, 35% Hf 6s"], [10.1, 38.2, 4, "86% N 2p"], [11.6, 23.1, 4, "90% Cl 3p"], [12.3, 28.6, 2, "78% Cl 3p"], [13.2, 43.9, 2, "66% N 2p"], [13.9, 38.5, 2, "64% N 2p"], [16.4, 35.5, 4, "64% N 2p, 31% H 1s"], [24.0, 16.4, 2, "89% Cl 3s"], [26.0, 50.5, 4, "60% N 2s, 29% H 1s"], [40.6, 43.2, 4, "98% Hf 5p", "DFT's"], [41.0, 42.8, 2, "96% Hf 5p", "DFT's"], [72.9, 33.6, 2, "98% Hf 5s", "DFT's"], [391.5, 601.4, 4, "100% N 1s", "DFT's"]], "BEB_cross_section_Å²": {"8 eV": 0.337, "10 eV": 0.753, "12 eV": 1.61, "15 eV": 3.69, "20 eV": 6.95, "30 eV": 11.0, "50 eV": 14.0, "70 eV": 14.5, "100 eV": 13.9, "200 eV": 10.8, "500 eV": 6.29, "1000 eV": 3.79}, "its_peak": {"eV": 68, "Å²": 14.5}, "BEB_rate_coefficient_for_Maxwellian_electrons_m³_per_s": {"kT = 2 eV": 1.1e-15, "kT = 3 eV": 5.8e-15, "kT = 5 eV": 2.8e-14, "kT = 10 eV": 1.2e-13}, "agreement": "Its first level, at 6.50 eV, is 1% below ωB97M-V's vertical ionisation energy without its spin–orbit shift. Its peak is 13% above that on Hartree–Fock's levels, and its rate at kT = 3 eV is 23% above theirs."}, "in_ωB97M-V": {"dipole_moment_D": 2.91, "mean_polarisability_Å³": 12.3}, "atoms_in_ωB97X-D3(BJ)_Å": "Hf 0.000 0.000 0.000; Cl -0.422 -2.050 -1.108; N 1.678 1.090 -0.322; H 1.907 1.965 0.133; H 2.431 0.862 -0.959; N -1.300 0.788 1.339; H -1.170 1.652 1.850; H -2.188 0.390 1.618", "run_times": ["ωB97X-D3(BJ) relaxations of a neutral species, with its vibrations, and its single points in four functionals and with spin–orbit coupling, and its ions at that structure, its Hartree–Fock orbitals and its dipole in small fields, in PySCF (8 atoms): 838 s on 4 vCPUs (AMD EPYC).", "ωB97X-D3(BJ) single points of a neutral and its cation, with the neutral's Hartree–Fock orbitals and G0W0 levels, in PySCF (8 atoms): 62 s on 4 vCPUs (Intel Xeon)."]}